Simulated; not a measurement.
{"formula": "NiBrCl2", "space_group": "P-1", "property": "relaxed structure and formation energy", "method": {"name": "r²SCAN+U+rVV10 (U = 2.4 eV on Ni)", "program": "dft", "known_error": "On oxides and halides with a U in our tests, it missed measured formation enthalpies by 0.03 eV per atom and volumes by 2% on average. Its competing phases and elements may have used any of our builds. Put on one zero, their energies agreed within 0.13 meV per atom in nine of ten, but about one magnetic run in fifty ended in another state."}, "notes": ["A learned potential took the relaxation's first steps, and DFT finished it. No distortion of lower symmetry was looked for, except any that an order of spins or orbitals brings, so the crystal may be unstable against one.", "The hull is built from a list of measured and predicted phases of these elements, in the same method. Most of those were relaxed by a learned potential and then loosely by DFT, which in a few left the potential's cell as it was.", "The energies of the metals with a U, and of O₂, F₂ and Cl₂, each have a shift that is fitted to measured formation enthalpies.", "A label such as Cl1 counts that element's sites, in the structure's order.", "The formation energy is relative to Ni's fitted energy, solid Br₂ and Cl₂'s fitted energy.", "Our list of phases has no other structure of this formula, so none was compared.", "In our tests on five chlorides and bromides, the gap in r²SCAN with a U was up to 1.5 eV too narrow.", "r²SCAN+U+rVV10 can choose the wrong magnetic order, or give one to a crystal that really has none."], "caution": "Some of these results are doubtful; see the notes after them.", "values": {"formation_energy_eV_per_atom": -0.728, "energy_above_hull_meV_per_atom": 52, "band_gap_eV": 1.29, "gap_is_direct": false, "least_direct_gap_eV": 1.31, "density_g_per_cm3": 3.59, "volume_Å3_per_atom": 24.24, "magnetic_order": "ferromagnetic", "kind_of_order_is_decided_in_this_method": false, "net_moment_μB_per_formula_unit": 2.0, "dimensions_of_bonding": 2, "is_polar": false, "nearest_neighbours_Å": {"Br–Br": 2.29, "Ni–Cl": 2.38}, "neighbours": {"Ni": "6 Cl (2 at 2.38, 3 at 2.42 and 1 at 2.43 Å) [NiCl₆ octahedron, angles 86 to 95°]", "Br": "1 Br at 2.29 Å", "Cl1": "3 Ni (1 at 2.38 and 2 at 2.42 Å)", "Cl2": "3 Ni (1 at 2.38, 1 at 2.42 and 1 at 2.43 Å)"}, "shortest_distances_of_other_pairs_Å": {"Ni–Ni": 3.45}, "lowest_mixture_of_other_formulas": [{"formula": "NiCl2", "space_group": "R-3m", "share_of_atoms": 0.75, "formation_energy_eV_per_atom": -1.039, "structure_is_from": "the Materials Project"}, {"formula": "Br2", "share_of_atoms": 0.25}], "energy_above_that_mixture_meV_per_atom": 52}, "structure": {"cell": {"a": 3.552, "b": 5.912, "c": 9.354, "alpha": 82.77, "beta": 84.38, "gamma": 89.95}, "sites": [["Ni", "2i", 0.2503, 0.2501, 0.0003], ["Br", "2i", 0.3965, 0.6808, 0.5129], ["Cl", "2i", 0.2124, 0.5569, 0.1429], ["Cl", "2i", 0.286, 0.9447, 0.8559]], "relaxed_in": "r²SCAN+U+rVV10 (U = 2.4 eV on Ni)", "before_relaxation": {"source": "a calculated one from the Alexandria database", "space_group": "P1", "cell": {"a": 3.588, "b": 5.96, "c": 10.403, "alpha": 93.37, "beta": 94.35, "gamma": 90.09}, "sites": [["Ni", "1a", 0, 0, 0], ["Ni", "1a", 0.5001, 0.4996, 0.0003], ["Br", "1a", 0.1253, 0.4231, 0.4724], ["Br", "1a", 0.322, 0.0719, 0.5306], ["Cl", "1a", 0.0273, 0.6788, 0.1256], ["Cl", "1a", 0.4723, 0.8208, 0.8749], ["Cl", "1a", 0.5274, 0.1777, 0.1251], ["Cl", "1a", 0.972, 0.322, 0.8755]]}}, "notes_on_the_results": {"notes": ["The crystal's relaxation began in space group P1 with 8 atoms in the primitive cell, and ended within 0.03 Å of the higher symmetry of space group P-1.", "Through its 6 Cl, Ni shares edges with 6 Ni. That count leaves out Br.", "The strongest bonds, judged by their lengths, form layers and separate Br₂ groups, and the shortest contact between those is Br–Br at 3.55 Å. That joins two of one kind of part, and not parts of different kinds.", "The magnetic order is undecided, since the lowest states are too close to rank with confidence.", "Occupations of the d shells' natural orbitals, out of 1 for each spin, with U = 2.4 eV on Ni: Ni, majority 1.00 × 5 and minority 1.00 × 3, 0.18, 0.17.", "The band gap is indirect, from the zone-boundary point k = (0, 0.5, 0.5) to the zone-boundary point k = (0, 0.5, 0). Both edges of the gap belong to the majority spin. The least direct gap within one spin lies at the zone-boundary point k = (0, 0.5, 0). Here k is in the reciprocal axes of the conventional cell."]}, "run_times": {"relaxation_and_ground_state": ["The learned potential PET-OMat, first guess at the structure, which DFT may not use (8 atoms): 15 s on 4 vCPUs (AMD EPYC).", "r²SCAN+U+rVV10 single point, 11 runs (8 atoms): from 14 s (36 k-points, light settings) to 77 s (36 k-points, spin-polarised, light settings) on 4 vCPUs (Intel Xeon), summing to 4.4 min.", "r²SCAN+U+rVV10 single point, 23 runs (spin-polarised, light settings): from 5 s (16 atoms, 18 k-points) to 34 s (16 atoms, 48 k-points) on 16 vCPUs, summing to 5.7 min.", "r²SCAN+U+rVV10 relaxation, 5 runs (spin-polarised): from 11 s (8 atoms, 48 k-points, 2 steps) to 39 s (8 atoms, 220 k-points, 2 steps) on 16 vCPUs (Intel Xeon), summing to 2.3 min.", "r²SCAN+U+rVV10 single point with band energies, 2 runs (8 atoms, 220 k-points, spin-polarised): 31 s (bands at 14 k-points) and 43 s (bands at 148 k-points) on 16 vCPUs (Intel Xeon).", "Together these used 2.8 vCPU-hours."]}}